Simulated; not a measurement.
{"title": "Co-reactant's ligand exchange, on amorphous InGaZnO₄ with 6.9 OH per nm²: first SnCl₄ binds at O–H and loses Cl as HCl; and in this step H₂O replaces the grafted group's Cl with OH, releasing HCl", "sort": "co-reactant's ligand exchange", "process": "Steps of this sort occur in a co-reactant's half-cycle of atomic layer deposition. These molecules and this surface are one of many combinations that were calculated for comparison, and need not be a working process.", "equation": "O–SnCl₃* + H₂O → O–SnCl₂(OH)* + HCl", "notation": "A star marks what is bound to the surface. The atoms before a grafted atom count the surface's hydrogens that its ligands have taken, and it may be bonded to more.", "surface": "amorphous InGaZnO₄ with 6.9 OH per nm², carrying the product of O–H* + SnCl₄ → O–SnCl₃* + HCl. As first prepared, its Sn atom was bonded to one O and one OH of the face's own", "molecules": ["SnCl₄, tin tetrachloride", "H₂O, water", "HCl, hydrogen chloride"], "series": [{"series": "on several surfaces: first SnCl₄ binds at X–H and loses Cl as HCl; and in this step H₂O replaces the grafted group's Cl with OH, releasing HCl", "what_changes": "the surface", "here": "amorphous InGaZnO₄ with 6.9 OH per nm²"}, {"series": "on amorphous InGaZnO₄ with 6.9 OH per nm²: first MCl₄ binds at O–H and loses Cl as HCl; and in this step H₂O replaces the grafted group's Cl with OH, releasing HCl", "what_changes": "the central atom M", "here": "Sn"}, {"series": "on amorphous InGaZnO₄ with 6.9 OH per nm²: first SnL₄ binds at O–H and loses L as HL; and in this step H₂O replaces the grafted group's L with OH, releasing HL", "what_changes": "the ligand L", "here": "Cl"}], "method": {"slab": "The slab was cut from a glass that the learned potential PET-MAD-S 1.6 quenched from the melt, and that r²SCAN+rVV10 relaxed to zero stress. Its lower part is held, and carries three split water molecules. That potential placed the water, and annealed the slab, and r²SCAN+rVV10 then chose among several forms. This is one patch of 1.2 nm² of one glass, whose sites differ from each other and from other patches'. For this record DFT relaxed all but the 49 held atoms of the slab's 108 (Ga₁₂In₁₂SnZn₁₂H₁₃O₅₅Cl₃), in a periodic cell of 10.83 by 10.76 Å at 88° (1.16 nm²) that is 27.5 Å high. Any DFT that went into making the slab beforehand, as for its lattice constants, was done in our DFT code, another plane-wave PAW code.", "dft": "Plane-wave PAW DFT in VASP 6.6.1, with a cutoff of 500 eV, the Γ point alone, Gaussian smearing of 0.01 eV and a dipole correction. Each gas is one molecule in a box, at the same cutoff. The PAW datasets are VASP's Cl_h, Ga_d, H_GW, In_d, O_GW_new, Sn_d and Zn_GW, whose projectors are applied in real space on slabs. Structures were converged on r²SCAN+rVV10's own forces, to 0.03 eV/Å unless a doubt says otherwise, by our optimiser, in which a learned potential only chooses the next point, or for some of this step's minima by a preconditioned L-BFGS on DFT's forces alone. Each energy is then a single point from a fresh start, with its total moment held at a whole number. Where a closed shell on a slab had orbitals that polarise easily, or a narrow gap, a start with opposed moments was tried too, and a triplet if that won, if the gap was narrow or, in r²SCAN+rVV10, if one atom had filled and empty levels close together. A molecule with a small gap was tried at other total moments. Other methods began from r²SCAN+rVV10's moments, and on a slab kept an open shell's total. The lowest state is given, and that search can miss a lower one. The values in HSE06-D3(BJ), rev-vdW-DF2 and RPBE are such single points on r²SCAN+rVV10's structures, and not those methods' own minima or saddles. RPBE has no dispersion term, so can put a state that dispersion binds, as it does a large adsorbed molecule, far too high. Short launches in RPBE start each run, seed its spins, and print the charges of r²SCAN+rVV10's orbitals, which they then hold still. Their energies and forces, of which VASP can warn, aren't used.", "search": "Paths were searched with the potential PET-MAD (PET-MAD-S 1.6, learned from r²SCAN without spin), with D3(BJ) added. From 10 choices of reacting atoms it relaxed 227 poses with the bonds half made, tried to climb from 42 of them to saddles, and drove the bonds from 20 other starts, and found 17 paths, repeats included. The choices were of these sorts: at the grafted Sn, with the molecule's hydrogen going straight to the Cl; at the grafted Sn, with the molecule's proton passed on by an OH bonded to one In and one Sn; at the grafted Sn, with the molecule's proton passed on by an OH bonded to one Ga and one In; at the grafted Sn, with the molecule's proton passed on by an OH bonded to one Ga; at the grafted Sn, with the molecule's proton passed on by an OH bonded to two Zn. A second learned potential made 172 further searches for saddles and relaxed 200 poses of the adsorbed gas. 5 of the lowest paths were then tried in DFT. The record gives one that runs downhill from the gas if there is one, and otherwise the lowest, preferring those without side reactions. A lower path, or another reaction altogether, may exist. Any barrier between the gas and the path's start wasn't searched for in DFT. For the starting surface, DFT also began from a like step's form, with this step's elements put in and relaxed on a learned potential.", "zero_point_terms": "They are harmonic, from the vibrations of 17 atoms at and around the reacting bonds, with all the others held. Each is for r²SCAN+rVV10's own states, and needn't suit a method whose value is between others. DFT's are from central differences of 0.03 Å, which soften the turning of an X–H, so that a free H₂'s or HF's reads up to about 200i cm⁻¹. "}, "known_errors": ["This sort of step missed our check against measurements. Against 4 measured apparent activation energies, of silanes with silica's OH and of water with Al–CH₃, with zero-point terms added, r²SCAN+rVV10 was off by 0.27 eV on average (31% of their mean size), and too low in 2. On the same structures the error was 0.26 eV (30%) in HSE06-D3(BJ), 0.28 eV (33%) in rev-vdW-DF2, 0.48 eV (56%) in RPBE. Of 5 differences over 0.3 eV between those cases, r²SCAN+rVV10 had the right sign in 3, and was off by 0.45 eV (55%) on average. One reference was measured in supercritical CO₂, and one is our slope through two measured rates. No barrier of a metal precursor, or on a nitride, was checked. As a rough test of energies, one molecule's ligand exchanges in r²SCAN+rVV10 released this share of a whole cycle's measured heat, which includes the film's condensation: 72% for Al₂O₃. These checks, and any counts of repeated searches, are from calculations in our DFT code, another code. On our DFT code's structures for 81 cases, VASP's barriers and energies differed from that code's by a mean 0.016 eV in r²SCAN+rVV10 (1.4% of their mean size), by 0.009 eV or less in HSE06-D3(BJ) and RPBE (under 1%), and by 0.031 eV in rev-vdW-DF2 (3%). In the 38 quickest of 64 cases that were repeated whole, r²SCAN+rVV10's values differed by a median 0.013 eV (1%). But three of those searches ended with another path or site, and had values up to fourfold, or 1.5 eV, apart.", "In 97 random steps of this kind, searched with one potential, a second search with twice the tries found a path more than 0.1 eV lower, or one with no barrier, in 16, where barriers averaged 0.9 eV. Three slower ones hadn't ended, and neither search can find a mechanism that wasn't among its routes.", "In our DFT code, a finer k-mesh moved barriers and reaction energies by under 0.01 eV on average (under 1%), and by 0.17 eV at most.", "Energies are electronic ones, extrapolated to no smearing, with no zero-point, thermal or entropy terms and no spin–orbit coupling. They hold for this slab and coverage, and the slab's size wasn't varied for this case."], "doubts": ["Some of these results are doubtful; see the notes after them."], "reacting_bonds": {"site_and_mechanism": "at the grafted Sn, with the molecule's hydrogen going straight to the Cl", "bonds_to_form": ["H110–Cl107", "Sn105–O109"], "bonds_to_break": ["O109–H110"], "bonds_free_to_break_or_stay": ["In63–Cl107", "Sn105–Cl107"]}, "outcome": "No saddle was found. The atoms were dragged into the product's bonding, and fell out of it when they were let go. So as far as it was followed, the step needs only the rise to the products apart. The rest of the way to the gas wasn't calculated.", "values": [{"quantity": "rise with no saddle", "definition": "The energy of the products apart less that of the adsorbed complex. r²SCAN+rVV10 found no saddle on the way. The other methods didn't test for one.", "eV": {"r²SCAN+rVV10": 1.29, "HSE06-D3(BJ)": 1.38, "rev-vdW-DF2": 1.26, "RPBE": 0.88}, "agreement": "The slab's 3 methods with dispersion span 0.12 eV, or 9% of r²SCAN+rVV10's value.", "zero_point_term_to_add_eV": {"r²SCAN+rVV10": -0.14}}, {"quantity": "adsorption energy", "definition": "The energy of the adsorbed complex less that of the reactants apart. It's negative where the gas binds, before it reacts. Only places near the reacting sites were searched.", "eV": {"r²SCAN+rVV10": -0.93, "HSE06-D3(BJ)": -0.93, "rev-vdW-DF2": -0.88, "RPBE": -0.58}, "agreement": "The slab's 3 methods with dispersion agree on the sign, and span 0.05 eV, or 5% of r²SCAN+rVV10's value. RPBE, without dispersion, has the same sign as r²SCAN+rVV10.", "zero_point_term_to_add_eV": {"r²SCAN+rVV10": 0.09}}, {"quantity": "reaction energy", "definition": "The energy of the products apart less that of the reactants apart. It's negative where the step releases energy. The surface after was relaxed from this path's end, and may not be in its lowest form.", "eV": {"r²SCAN+rVV10": 0.35, "HSE06-D3(BJ)": 0.45, "rev-vdW-DF2": 0.38, "RPBE": 0.31}, "agreement": "The slab's 3 methods with dispersion agree on the sign, and span 0.10 eV, or 29% of r²SCAN+rVV10's value. RPBE, without dispersion, has the same sign as r²SCAN+rVV10.", "zero_point_term_to_add_eV": {"r²SCAN+rVV10": -0.05}}], "notes": ["This or another case's search met a form of the surface 0.10 eV below the one that it began from, and energies count from the lower. A state that doesn't share that form may be too high by about as much.", "A separate search over sites and conformers found no product of this equation alone that lies more than 0.05 eV below this path's.", "HSE06-D3(BJ)'s exact exchange is on VASP's coarser grid (PRECFOCK = Fast). "], "states": {"about": "All of these are r²SCAN+rVV10's, unless a key names another method. An atom's number is its place in the cell, and a bonded neighbour is any atom within about 1.3 times the sum of the covalent radii, which at a saddle can be a mere contact. Energies count from the surface before the step, with any arriving gas far away. Stiff vibrations are the harmonic ones above 1300 cm⁻¹, of the atoms around the reacting bonds alone. A slab's gap and edges are those of the whole thin slab at its k-points, surface states and underside included, so they aren't the material's own. Where a molecule has no bound empty level, its LUMO is a state of its box. The dipole is the whole cell's, and is positive where its positive end is on top. Bader's charges are from VASP's smooth valence density, in basins that critic2 found, and in tests lay up to 0.23 e from those of our DFT code (about 6% of Si's, and 10% of H's). ", "in_order": [{"state": "the surface before the step", "is": "a minimum", "lengths_Å": {"In63–Cl107": 2.76, "Sn105–Cl107": 2.46}, "stiff_vibrations_per_cm": [2889, 3762, 3784], "bonded_neighbours_Å": {"In63": "O68 2.05, O82 2.14, O76 2.16, O100 2.21, O72 2.22, Cl107 2.76", "Sn105": "O94 1.97, O100 2.04, Cl106 2.30, Cl107 2.46, Cl108 2.49", "Cl107": "Sn105 2.46, In63 2.76"}, "bader_charges_e": {"In63": 1.95, "Sn105": 2.22, "Cl107": -0.59}, "gap_eV": {"r²SCAN+rVV10": 2.2, "HSE06-D3(BJ)": 3.33}, "band_edges_from_the_vacuum_eV": {"r²SCAN+rVV10": {"highest_filled": -7.0, "lowest_empty": -4.8}, "HSE06-D3(BJ)": {"highest_filled": -7.82, "lowest_empty": -4.49}}, "dipole_e_Å": -0.88}, {"state": "the arriving gas", "is": "a molecule of H₂O", "lengths_Å": {"O109–H110": 0.96}, "stiff_vibrations_per_cm": [1629, 3778, 3882], "bonded_neighbours_Å": {"O109": "H110 0.96, H111 0.96", "H110": "O109 0.96"}, "bader_charges_e": {"O109": -1.25, "H110": 0.62}, "homo_lumo_gap_eV": {"r²SCAN+rVV10": 7.19, "HSE06-D3(BJ)": 7.95}}, {"state": "the adsorbed complex", "is": "a minimum off the path, the lowest that was found with the gas whole, which may lie at another site", "energy_eV": -0.93, "lengths_Å": {"O109–H110": 0.96, "O109–H104": 1.56, "H111–O66": 1.64}, "stiff_vibrations_per_cm": [1654, 2817, 2899, 3131, 3800, 3830], "bonded_neighbours_Å": {"O66": "H101 0.98, Ga81 1.81", "H104": "O76 1.01", "O109": "H110 0.96, H111 1.00", "H110": "O109 0.96", "H111": "O109 1.00"}, "bader_charges_e": {"O66": -1.3, "H104": 0.7, "O109": -1.29, "H110": 0.63, "H111": 0.67, "sum over the atoms from the gas": 0.02}, "gap_eV": {"r²SCAN+rVV10": 2.2, "HSE06-D3(BJ)": 3.33}, "dipole_e_Å": -0.76}, {"state": "the path's start", "is": "a minimum", "energy_eV": -0.18, "lengths_Å": {"H110–Cl107": 2.04, "Sn105–O109": 2.32, "O109–H110": 1.0, "In63–Cl107": 5.02, "Sn105–Cl107": 4.7}, "other_bonds_since_the_reactants": "Zn73–O97 and Ga83–Cl107 formed, and Zn73–Cl108 parted"}, {"state": "the path's end", "is": "no minimum, but the point to which the atoms were dragged", "energy_eV": 0.12, "lengths_Å": {"H110–Cl107": 1.53, "Sn105–O109": 2.15, "O109–H110": 1.28, "In63–Cl107": 4.85, "Sn105–Cl107": 4.43}, "other_bonds_since_the_reactants": "Zn73–O97 and Ga83–Cl107 formed, and Zn73–Cl108 parted"}, {"state": "the surface after the step", "is": "a minimum", "lengths_Å": {"Sn105–O109": 2.05}, "stiff_vibrations_per_cm": [2902, 3761, 3783, 3789], "bonded_neighbours_Å": {"In63": "O68 2.05, O82 2.15, O76 2.17, O100 2.23, O72 2.25, O109 2.27", "Sn105": "O94 1.98, O100 2.03, O109 2.05, Cl106 2.30, Cl108 2.50", "O109": "H111 0.96, Sn105 2.05, In63 2.27"}, "bader_charges_e": {"In63": 1.98, "Sn105": 2.31, "O109": -1.27}, "gap_eV": {"r²SCAN+rVV10": 2.2, "HSE06-D3(BJ)": 3.33}, "band_edges_from_the_vacuum_eV": {"r²SCAN+rVV10": {"highest_filled": -6.94, "lowest_empty": -4.74}, "HSE06-D3(BJ)": {"highest_filled": -7.75, "lowest_empty": -4.42}}, "dipole_e_Å": -0.84, "other_bonds_since_the_reactants": "In63–O109 formed"}, {"state": "the leaving gas", "is": "a molecule of HCl", "lengths_Å": {"H110–Cl107": 1.28}, "stiff_vibrations_per_cm": [2975], "bonded_neighbours_Å": {"Cl107": "H110 1.28", "H110": "Cl107 1.28"}, "bader_charges_e": {"Cl107": -0.29, "H110": 0.29}, "homo_lumo_gap_eV": {"r²SCAN+rVV10": 7.8, "HSE06-D3(BJ)": 8.31}}]}, "structures": {"about": "Positions in Å of the reacting groups and the atoms that hold them, with the vacuum along +z. The slab is periodic in its plane, so two bonded atoms may be printed a cell apart. The minima and saddles are r²SCAN+rVV10's.", "the path's start": "In63 1.73 3.00 16.15; O68 1.40 1.33 15.03; O72 0.96 4.15 14.53; O76 3.82 3.46 16.36; O82 1.29 4.91 17.05; Ga83 6.68 -1.55 15.54; O94 -0.92 -0.31 17.46; O100 0.30 2.28 17.63; Sn105 0.59 0.44 18.42; Cl106 0.59 1.14 20.63; Cl107 4.87 -0.84 16.96; Cl108 1.63 -1.67 18.72; O109 2.74 1.13 17.87; H110 3.39 0.47 17.48; H111 3.21 1.51 18.63", "the surface after the step": "In63 1.62 2.87 16.39; O68 1.34 1.35 15.04; O72 0.94 4.10 14.63; O76 3.73 3.38 16.36; O82 1.24 4.84 17.18; Ga83 -4.35 -1.57 15.48; O94 -1.13 -0.40 17.41; O100 -0.18 2.38 17.63; Sn105 0.26 0.57 18.43; Cl106 -0.17 0.87 20.67; Cl108 1.33 -1.69 18.51; O109 2.11 1.34 18.00; H111 2.87 0.75 18.01"}, "notes_on_the_results": {"doubts": ["The path starts where Sn105–Cl107 parted already. No path up to there was converged, so a higher saddle may come first."]}, "run_times": ["search for the lowest product with the learned potential PET-MAD and D3(BJ), 2 runs (110 to 111 atoms): 538 to 829 s each on 16 vCPUs (AMD EPYC).", "first guesses at the step's saddles with the learned potential PET-MAD and D3(BJ), 2 runs (110 to 111 atoms): 432 to 521 s each on 16 vCPUs (AMD EPYC).", "relaxations with a learned potential, and not DFT, 3 runs (108 to 111 atoms): 34 to 39 s each on one shared H100.", "checks of the proposed structures with the learned potential PET-MAD and D3(BJ), 3 runs (110 to 111 atoms): 37 to 1,545 s each on 8 vCPUs (AMD EPYC).", "r²SCAN+rVV10 relaxation in VASP, with the learned potential PET-MAD choosing the steps, 15 runs (105 to 111 atoms): 763 to 6,603 s each on 32 vCPUs (AMD EPYC, Intel Xeon).", "r²SCAN+rVV10 single point in VASP, after a rough start in RPBE, 18 runs (105 to 111 atoms): 607 to 1,149 s each on 32 vCPUs (AMD EPYC, Intel Xeon).", "r²SCAN+rVV10 relaxation of a molecule in VASP, with the learned potential PET-MAD choosing the steps, 3 runs (2 to 5 atoms): 92 to 235 s each on 8 vCPUs (AMD EPYC, Intel Xeon).", "r²SCAN+rVV10 single point of a molecule in VASP, after a rough start in RPBE, 3 runs (2 to 5 atoms): 86 to 121 s each on 8 vCPUs (Intel Xeon).", "relaxations with the learned potential PET-MAD and D3(BJ), 2 runs (108 to 109 atoms): 164 to 233 s each on 16 vCPUs (AMD EPYC).", "search for the step's paths with the learned potential PET-MAD and D3(BJ) (111 atoms): 11,059 s on 16 vCPUs (AMD EPYC).", "searches for saddles and their ends with a learned potential, and not DFT, 3 runs (111 atoms): 37 to 794 s each on one shared H100.", "turning groups about their bonds, with no energies: 3 s on 4 vCPUs (AMD EPYC).", "r²SCAN+rVV10 search for saddles and their ends in VASP, with the learned potential PET-MAD choosing the steps (111 atoms): 70,857 s on 32 vCPUs (AMD EPYC).", "r²SCAN+rVV10 relaxation in VASP, by a preconditioned L-BFGS (108 atoms): 2,649 s on 32 vCPUs (AMD EPYC).", "rev-vdW-DF2 single point of a molecule in VASP, after a rough start in RPBE, 2 runs (2 to 3 atoms): 31 to 49 s each on 8 vCPUs (AMD EPYC).", "RPBE single point of a molecule in VASP, after a rough start in RPBE, 2 runs (2 to 3 atoms): 17 to 30 s each on 8 vCPUs (AMD EPYC).", "HSE06-D3(BJ) single point of a molecule in VASP, after a rough start in RPBE, 2 runs (2 to 3 atoms): 25 to 31 s each on 8 vCPUs (AMD EPYC, Intel Xeon).", "rev-vdW-DF2 single point in VASP, after a rough start in RPBE, 3 runs (108 to 111 atoms): 661 to 2,680 s each on 16 vCPUs (AMD EPYC).", "RPBE single point in VASP, after a rough start in RPBE, 3 runs (108 to 111 atoms): 421 to 600 s each on 16 vCPUs (AMD EPYC, Intel Xeon).", "HSE06-D3(BJ) single point in VASP, after a rough start in RPBE, 3 runs (108 to 111 atoms): 1,206 to 3,825 s each on 32 vCPUs (AMD EPYC).", "r²SCAN+rVV10 force constants by finite differences in VASP, 3 runs (108 to 111 atoms): 13,272 to 18,493 s each on 32 vCPUs (AMD EPYC, Intel Xeon).", "r²SCAN+rVV10 force constants by finite differences in VASP, 2 runs (2 to 3 atoms): 363 to 399 s each on 8 vCPUs (AMD EPYC, Intel Xeon)."]}